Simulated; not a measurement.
{"formula": "TcAlGe", "space_group": "I4mm", "property": "band gap under pressure", "method": {"name": "r²SCAN, from cells of slightly less and more volume with the shape and atoms relaxed, at 0 K", "program": "dft", "known_error": "In our tests of r²SCAN on nine mostly stiff crystals without moments, the gap's dE/d ln V was on average 1.0 eV from the measured one and its dE/dP 7 meV per GPa, though a soft crystal's error per GPa can be many times that."}, "notes": ["The remaining notes are on the crystal's structure and ground state.", "In an intermetallic compound, boride, carbide or silicide of a transition metal, the gap in r²SCAN can be too wide as well as too narrow."], "caution": "Some of these results are doubtful; see the notes after them.", "structure": {"cell": {"a": 3.22, "c": 8.164}, "sites": [["Tc", "2a", 0, 0, 0], ["Al", "2a", 0, 0, 0.3323], ["Ge", "2a", 0, 0, 0.657]], "relaxed_in": "r²SCAN", "starting_structure": "a calculated one, made by putting other elements into a structure from the Materials Project or the Crystallography Open Database and relaxing it with the learned potential PET-OMat"}, "values": {"gap_slope_with_pressure_meV_per_GPa": -0.1, "gap_slope_with_log_volume_eV": 0.03, "least_direct_gap_slope_with_log_volume_eV": -1.32, "hydrostatic_bulk_modulus_GPa": 189}, "ground_state": {"method": "r²SCAN", "program": "dft", "energy_above_hull_meV_per_atom": 0, "band_gap_eV": 0.47, "magnetic_order": "none"}, "notes_on_the_results": {"notes": ["With 2% less and more volume (steps of 0.02 in ln V), and the shape and atoms relaxed, the pressure changes by +3.96 and −3.61 GPa, which is a bulk modulus of 189 GPa. Each 1% of volume changes a by 0.33% and c by 0.33%.", "The r²SCAN gap changes by −1 meV when squeezed and by 0 meV when stretched, so dE/d ln V is 0.03 eV and dE/dP is −0.1 meV per GPa.", "The least direct gap changes by +27 meV when squeezed and by −26 meV when stretched, so its dE/d ln V is −1.32 eV and its dE/dP is 7.0 meV per GPa.", "A slope of under 1 eV in the volume is within the method's error, so even its sign is unsure."]}, "run_times": {"this_property": ["r²SCAN relaxation in a fixed cell, 5 runs (3 atoms, 864 k-points): from 11 s to 15 s (both of those: 2 steps) on 4 vCPUs (Intel Xeon), summing to 68 s.", "r²SCAN single point with band energies, 3 runs (3 atoms, 512 k-points): from 6 s to 7 s (both of those: bands at 57 k-points) on 4 vCPUs (Intel Xeon), summing to 20 s.", "Together these used 5.9 vCPU-minutes."]}}